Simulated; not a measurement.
{"formula": "C20H18N4O15P2V4", "space_group": "P-1", "property": "altermagnetism and spin splitting", "method": {"name": "r²SCAN+rVV10", "program": "dft", "known_error": "Its classing of a given order agreed with a second analysis for all 137 antiferromagnets in our tests, so it is as sure as the calculated order and structure."}, "notes": ["These values belong to the calculated collinear order, which may well not be the real one, and another order would have others.", "The remaining notes are on the crystal's structure and ground state.", "Without a U, the gap in r²SCAN+rVV10 of a compound with moments on an open d shell can be several times too narrow.", "r²SCAN+rVV10 can choose the wrong magnetic order, or give one to a crystal that really has none."], "values": {"is_altermagnet": false, "largest_spin_moment_within_a_sphere_μB": 0.64}, "structure": {"cell": {"a": 8.232, "b": 9.093, "c": 9.532, "alpha": 96.78, "beta": 110.17, "gamma": 99.13}, "sites": [["N", "2i", 0.369, 0.0912, 0.7127], ["N", "2i", 0.4355, 0.6917, 0.3506], ["H", "2i", 0.0166, 0.7679, 0.4103], ["H", "2i", 0.0467, 0.5757, 0.7908], ["H", "2i", 0.0668, 0.7854, 0.6874], ["H", "2i", 0.1976, 0.9649, 0.3345], ["H", "2i", 0.2256, 0.4723, 0.5221], ["H", "2i", 0.2393, 0.4994, 0.2671], ["H", "2i", 0.3005, 0.9946, 0.8743], ["H", "2i", 0.3543, 0.1331, 0.2832], ["H", "2i", 0.4398, 0.658, 0.7507], ["V", "2i", 0.0278, 0.8128, 0.0206], ["V", "2i", 0.4463, 0.7249, 0.1215], ["C", "2i", 0.1144, 0.8591, 0.4952], ["C", "2i", 0.1424, 0.8677, 0.6481], ["C", "2i", 0.2148, 0.9689, 0.4525], ["C", "2i", 0.2711, 0.9846, 0.7534], ["C", "2i", 0.3192, 0.5638, 0.511], ["C", "2i", 0.324, 0.5794, 0.3695], ["C", "2i", 0.3408, 0.0847, 0.5633], ["C", "2i", 0.4378, 0.6672, 0.6379], ["C", "2i", 0.4458, 0.2158, 0.3811], ["C", "2i", 0.4519, 0.2058, 0.5275], ["P", "2i", 0.2204, 0.4251, 0.8775], ["O", "1a", 0, 0, 0], ["O", "2i", 0.0324, 0.2924, 0.1455], ["O", "2i", 0.0983, 0.4968, 0.7498], ["O", "2i", 0.1045, 0.2708, 0.8789], ["O", "2i", 0.2406, 0.8184, 0.1175], ["O", "2i", 0.2757, 0.5272, 0.0309], ["O", "2i", 0.3642, 0.3919, 0.8228], ["O", "2i", 0.4808, 0.7917, 0.9846]], "relaxed_in": "r²SCAN+rVV10", "starting_structure": "a measured one from the Crystallography Open Database"}, "ground_state": {"method": "r²SCAN+rVV10", "program": "dft", "energy_above_hull_meV_per_atom": 179, "magnetic_order": "antiferromagnetic"}, "notes_on_the_results": {"notes": ["In the calculated order, spins are opposed in all of the V2–V2 pairs at 4.82 Å and in all at 5.82 Å. An element's sites are numbered as they come in the structure. The real crystal's pattern can be another.", "It isn't an altermagnet, since an inversion takes one spin's atoms to the other's, which makes the two spins' bands the same at every k-point. None of the orders that were searched is one."]}}